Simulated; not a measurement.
{"formula": "Sm3FeO6", "space_group": "Cmc2_1", "property": "relaxed structure and formation energy", "method": {"name": "r²SCAN+U (U = 2.5 eV on Fe)", "program": "our DFT code", "known_error": "On oxides and halides with a U in our tests, it missed measured formation enthalpies by 0.03 eV per atom and volumes by 1% on average. Its competing phases and elements may have used any of our builds. Put on one zero, their energies agreed within 0.13 meV per atom in nine of ten, but about one magnetic run in fifty ended in another state."}, "notes": ["A learned potential took the relaxation's first steps, and DFT finished it. No distortion of lower symmetry was looked for, except any that an order of spins or orbitals brings, so the crystal may be unstable against one.", "The hull is built from a list of measured and predicted phases of these elements, in the same method. Most of those were relaxed by a learned potential and then loosely by DFT, which in a few left the potential's cell as it was.", "The energies of the metals with a U, and of O₂, F₂ and Cl₂, each have a shift that is fitted to measured formation enthalpies.", "A label such as Sm1 counts that element's sites, in the structure's order.", "The formation energy is relative to rhombohedral Sm, Fe's fitted energy and O₂'s fitted energy.", "Our list of phases has no other structure of this formula, so none was compared.", "Sm is calculated as trivalent, with its 4f electrons held in the core, so their moment and levels are left out. Its PAW file is pslibrary's, regenerated with an added f projector that was set by agreement with VASP.", "Holding 4f in the core leaves false steps in formation energy from one lanthanide to the next. In our tests against measurement, and relative to La₂O₃, the sesquioxides in plain r²SCAN are bound too weakly by 0.4 eV for each Pr, 0.25 for Nd and 0.1 for Sm, and too strongly by up to 0.1 for Tb to Er and 0.2 for Tm. Gd's and Lu's, with 4f in the valence, are 0.15 and 0.2 too weak on that scale. The steps are smaller in alloys. The energy above the hull mostly cancels these steps. A frozen 4f shell overstates the lanthanides' contraction. In our r²SCAN tests against measured cells, insulators' volumes were typically 2% too large with Pr or Nd and 1 to 2% too small with Dy to Tm, against 0.5% too large with Y, La or Lu. Sm's empty 4f level may really lie below the conduction band, and narrow the gap.", "In our tests on oxides, the gap in r²SCAN with a U missed measured ones by 0.5 eV on average, and was about as often too wide as too narrow.", "r²SCAN+U can choose the wrong magnetic order, or give one to a crystal that really has none."], "values": {"formation_energy_eV_per_atom": -3.322, "energy_above_hull_meV_per_atom": 9, "band_gap_eV": 3.2, "gap_is_direct": false, "least_direct_gap_eV": 3.5, "density_g_per_cm3": 6.99, "volume_Å3_per_atom": 14.32, "magnetic_order_without_4f_moments": "ferromagnetic", "kind_of_order_is_decided_in_this_method": true, "net_moment_without_4f_moments_μB_per_formula_unit": 5.0, "dimensions_of_bonding": 3, "is_polar": true, "nearest_neighbours_Å": {"Fe–O": 1.89, "Sm–O": 2.27}, "neighbours": {"Sm1 and Sm2": "7 O at 2.27 to 2.62 Å", "Fe": "4 O (3 at 1.89 and 1 at 1.91 Å) [FeO₄ tetrahedron, angles 97 to 123°]", "O1 and O3": "1 Fe at 1.89 Å and 3 Sm at 2.34 to 2.50 Å", "O2": "1 Fe at 1.91 Å and 4 Sm (2 at 2.60 and 2 at 2.62 Å)", "O4": "4 Sm at 2.27 to 2.34 Å"}, "shortest_distances_of_other_pairs_Å": {"Sm–Fe": 3.29, "Sm–Sm": 3.49}, "lowest_mixture_of_other_formulas": [{"formula": "Sm2O3", "space_group": "Ia-3", "share_of_atoms": 0.5, "formation_energy_eV_per_atom": -3.818, "structure_is_from": "the Materials Project"}, {"formula": "SmFeO3", "space_group": "Pnma", "share_of_atoms": 0.5, "formation_energy_eV_per_atom": -2.844, "structure_is_from": "the Materials Project"}], "energy_above_that_mixture_meV_per_atom": 9}, "structure": {"cell": {"a": 9.068, "b": 11.37, "c": 5.557}, "sites": [["Sm", "4a", 0, 0.1033, 0], ["Sm", "8b", 0.1926, 0.3943, 0.0454], ["Fe", "4a", 0, 0.308, 0.5762], ["O", "4a", 0, 0.2837, 0.2403], ["O", "4a", 0, 0.46, 0.7211], ["O", "8b", 0.156, 0.2382, 0.7513], ["O", "8b", 0.1601, 0.0143, 0.2735]], "relaxed_in": "r²SCAN+U (U = 2.5 eV on Fe)", "before_relaxation": {"source": "a calculated one from the Materials Project", "space_group": "Cmc2_1", "cell": {"a": 9.068, "b": 11.371, "c": 5.55}, "sites": [["Sm", "4a", 0, 0.1034, 0], ["Sm", "8b", 0.1928, 0.3942, 0.045], ["Fe", "4a", 0, 0.3083, 0.5763], ["O", "4a", 0, 0.2836, 0.2413], ["O", "4a", 0, 0.4598, 0.7208], ["O", "8b", 0.1558, 0.2384, 0.7504], ["O", "8b", 0.16, 0.0143, 0.2732]]}}, "notes_on_the_results": {"notes": ["Through its 7 O, Sm1 shares edges with 8 Sm and 1 Fe, and corners with 2 Sm and 1 Fe. Through its 7 O, Sm2 shares a face with 1 Sm, edges with 5 Sm and 1 Fe, and corners with 5 Sm and 3 Fe. Through its 4 O, Fe shares edges with 3 Sm, and corners with 7 Sm.", "The relaxed crystal is itself among the listed phases, one from the Materials Project, and the Materials Project or the COD lists a sample in its space group.", "Occupations of the d shells' natural orbitals, out of 1 for each spin, with U = 2.5 eV on Fe: Fe, majority 1.00 × 2, 0.99 × 3 and minority 0.24, 0.23, 0.20, 0.12 × 2.", "The band gap runs from the top of the valence bands at the zone-boundary point k = (0.5, 0.5, 0) in the majority spin to the bottom of the conduction bands at a point near k = (0, 0, 0.26) in the other. The least direct gap within one spin lies at the zone-boundary point k = (0, 1, 0). Here k is in the reciprocal axes of the conventional cell."]}, "run_times": {"relaxation_and_ground_state": ["The learned potential PET-OMat, first guess at the structure, which DFT may not use (20 atoms): 9 s on 4 vCPUs (AMD EPYC).", "Our DFT code, r²SCAN+U single point, 10 runs (20 atoms): from 12 s (36 k-points, light settings) to 29 s (36 k-points, spin-polarised) on 4 vCPUs (AMD EPYC), summing to 3.1 min.", "Our DFT code, r²SCAN+U single point, 11 runs (spin-polarised): from 20 s (40 atoms, 16 k-points, light settings) to 2.3 min (80 atoms, 32 k-points) on 16 vCPUs (AMD EPYC), summing to 7.9 min.", "Our DFT code, r²SCAN+U relaxation (20 atoms, 36 k-points, spin-polarised, 6 steps): 13 s on 16 vCPUs (AMD EPYC).", "Our DFT code, r²SCAN+U single point with band energies, 2 runs (20 atoms, 128 k-points, spin-polarised): 33 s (bands at 40 k-points) and 36 s (bands at 56 k-points) on 16 vCPUs (AMD EPYC).", "Together these used 2.7 vCPU-hours."]}}